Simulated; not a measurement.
{"formula": "Rb3Na3MgBr8", "space_group": "R-3m", "property": "band gap", "method": {"name": "HSE06, without phonons or spin–orbit coupling, but for the values that name the coupling", "program": "dft"}, "notes": ["The change that spin–orbit coupling makes to the gap is from HSE06 made self-consistent with it."], "structure": {"cell": {"a": 8.559, "c": 23.374}, "sites": [["Rb", "9d", 0.5, 0, 0.5], ["Na", "9e", 0.5, 0, 0], ["Mg", "3a", 0, 0, 0], ["Br", "6c", 0, 0, 0.2637], ["Br", "18h", 0.1529, 0.8471, 0.0648]], "relaxed_in": "r²SCAN+rVV10", "starting_structure": "a calculated one from the Alexandria database"}, "values": {"band_gap_eV": 5.26, "gap_type": "direct", "valence_top_at": "Γ", "conduction_bottom_at": "Γ", "least_direct_gap_eV": 5.26, "band_gap_with_spin_orbit_eV": 5.09, "least_direct_gap_with_spin_orbit_eV": 5.09}, "ground_state": {"method": "r²SCAN+rVV10", "program": "dft", "energy_above_hull_meV_per_atom": 42, "band_gap_eV": 4.64, "magnetic_order": "none"}, "notes_on_the_results": {"on_the_method": {"known_error": "In our tests on ten ionic halides to which it gave 4 to 6 eV, HSE06 was 1.1 to 2.6 eV narrower than the measured band gap."}}, "run_times": {"this_property": ["HSE06 single point with band energies (15 atoms, 16 k-points, bands at 2 k-points): 31 s on 16 vCPUs (Intel Xeon).", "r²SCAN+SOC single point with band energies (15 atoms, 16 k-points, with a search for the band edges over many further k-points): 12 s on 16 vCPUs (Intel Xeon).", "HSE06+SOC single point (15 atoms, 16 k-points): 82 s on 16 vCPUs (Intel Xeon).", "r²SCAN single point, 2 runs (15 atoms): 16 s (25 k-points) and 21 s (108 k-points) on 4 vCPUs (Intel Xeon).", "r²SCAN single point with band energies (15 atoms, 25 k-points, bands at 35 k-points): 8 s on 16 vCPUs (Intel Xeon).", "r²SCAN single point with band energies (15 atoms, 25 k-points, bands at 3 k-points): 13 s on 4 vCPUs (Intel Xeon).", "Together these used 39 vCPU-minutes."]}}